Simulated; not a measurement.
{"material": "amorphous Ge₅₅Ti₄₅ oxide", "family": "optical oxide films and glasses", "design": {"base": "Ge", "second": "Ti", "second_percent": 45, "third": null, "third_percent": 0, "fourth": null, "fourth_percent": 0}, "nominal_atomic_percent": {"Ge": 18.33, "O": 66.67, "Ti": 15.0}, "method": "One cell of this glass, which learned potentials quenched from the melt and DFT then relaxed. One cell's values scatter about the glass's. Springs kept the hot anions from pairing. So fast a quench leaves more disorder than a real glass has, and the composition may really crystallise or unmix. VASP then calculated the cells in r²SCAN+rVV10 at one k-point, without spin. A cell counts as relaxed if no force is over 0.15 eV/Å. A learned potential proposes how the ions follow a strain or a field, and directions in which it slides are pinned. That can leave one cell's modulus a fifth too high. The moduli are Voigt's averages, an upper bound. Neighbours are counted within 1.32 times the cation's usual distance to its three nearest anions, and their means are over the cations. The mean bond length averages each kind of bond's median. The formation energy is from the elements' crystals and molecules, whose runs had their own cutoff and k-meshes, with no correction. The electrons' responses are plain r²SCAN's. The spectrum is of independent electrons on a finer mesh, with the empty bands raised by HSE06's shift. Tauc's line is fitted where α is 30,000 to 200,000 per cm, and no gap is given where it ends well below the cells' lowest transitions. The index is at 633 nm, from ε∞ in a finite field, with that spectrum's dispersion.", "check_against_measurements": {"summary": "Against measurements on dense films and bulk glasses of oxides and oxynitrides, this method's mean error, and its root-mean-square error in a change, were: density 1% low and 5% (45 cases); Young's modulus 18% low and 21% (29 cases); index 1% high and 3% (34 cases); dielectric constant κ 3% low and 37% (76 cases); Tauc gap 13% low and 23% (31 cases, and 1 with no value). Over amorphous materials of all sorts, they were 1% high and 2% for 50 bond lengths, and 1% high and 13% for 53 coordination numbers. No formation energy or thermal conductivity was compared.", "properties": {"density": {"bar": "met", "least_change_taken_as_resolved": "12%"}, "Young's modulus": {"bar": "missed, with an error in a change of 21% (23% among films), against a bar of 11% and 64% for predicting no change", "least_change_taken_as_resolved": "26%"}, "refractive index": {"bar": "missed, with an error in a change of 4.1% among films, against a bar of 3.5% and 19% for predicting no change", "least_change_taken_as_resolved": "7%"}, "dielectric constant κ": {"bar": "missed, with an error in a change of 37% (45% among films), against a bar of 15% and 90% for predicting no change", "least_change_taken_as_resolved": "57%"}, "Tauc gap": {"bar": "missed, with an error in a change of 23%, against a bar of 9% and 39% for predicting no change", "least_change_taken_as_resolved": "26%"}, "mean bond length": {"bar": "missed, with an error in a change of 2.7% among films, against a bar of 2% and 22% for predicting no change", "least_change_taken_as_resolved": "4%"}, "mean coordination number": {"bar": "missed, with an error in a change of 13% (15% among films), against a bar of 10% and 69% for predicting no change", "least_change_taken_as_resolved": "17%"}}}, "atoms_in_the_cell": {"Ge": 18, "O": 66, "Ti": 15}, "density_g_per_cm3": 4.052, "youngs_modulus_gpa": 80.662, "mean_coordination": 4.848, "mean_bond_length_angstrom": 1.858, "formation_energy_ev_per_atom": -2.396, "static_dielectric_constant": 12.922, "refractive_index": 2.011, "tauc_gap_ev": 4.165, "bulk_modulus_gpa": 60.066, "shear_modulus_gpa": 31.603, "electronic_dielectric_constant": 3.879, "hse06_gap_between_levels_at_gamma_ev": 4.229, "failures": [], "structure_from_the_learned_potential": {"cubic_cell_side_angstrom": 10.827, "positions_angstrom": {"Ge": [[9.68, 9.959, 2.101], [9.046, 7.226, 3.35], [5.138, 2.334, 0.274], [7.176, 6.804, 0.701], [3.448, 0.421, 2.005], [2.703, 6.15, 2.964], [1.394, 4.072, 1.041], [2.749, 1.924, 5.005], [4.879, 9.614, 5.152], [7.406, 3.68, 8.059], [9.785, 4.289, 3.069], [5.634, 1.534, 6.093], [3.867, 10.645, 7.685], [9.152, 2.701, 9.806], [6.67, 4.217, 2.187], [7.3, 7.529, 5.716], [3.56, 7.791, 9.26], [4.423, 4.746, 8.801]], "O": [[1.052, 0.03, 9.89], [9.693, 10.682, 5.455], [3.555, 8.334, 0.232], [6.439, 5.253, 0.771], [0.027, 3.101, 3.654], [1.242, 1.118, 5.226], [2.55, 4.557, 2.236], [5.599, 2.994, 5.114], [9.624, 5.738, 4.073], [4.396, 6.489, 2.536], [7.077, 2.15, 7.052], [7.062, 7.677, 8.174], [4.313, 8.848, 3.738], [10.597, 6.295, 9.079], [5.615, 2.89, 1.855], [6.201, 1.026, 10.75], [0.908, 5.584, 7.123], [4.244, 5.672, 5.72], [7.224, 9.664, 9.892], [3.453, 9.797, 6.195], [10.283, 0.571, 2.788], [10.142, 4.102, 10.128], [7.965, 10.178, 1.794], [7.059, 5.852, 5.926], [7.929, 10.275, 7.235], [2.808, 7.212, 7.686], [2.272, 7.714, 2.211], [9.889, 8.71, 8.666], [10.718, 4.876, 1.64], [0.341, 7.219, 0.68], [3.565, 1.535, 0.622], [4.444, 3.51, 10.045], [2.48, 3.627, 5.194], [9.323, 1.083, 10.375], [8.344, 5.193, 7.971], [4.534, 9.182, 8.669], [6.148, 8.142, 1.074], [1.131, 2.703, 8.807], [1.206, 2.412, 0.711], [8.369, 6.797, 10.224], [1.958, 6.198, 4.513], [1.756, 8.254, 9.567], [1.749, 4.999, 10.387], [4.594, 6.34, 9.525], [0.675, 8.602, 6.591], [5.968, 8.601, 6.141], [2.915, 4.497, 7.965], [5.742, 4.301, 7.685], [3.24, 0.85, 8.882], [8.337, 3.648, 2.31], [10.086, 8.601, 3.179], [2.108, 10.211, 1.637], [3.822, 1.547, 6.372], [6.278, 5.1, 3.589], [5.825, 0.253, 4.869], [10.191, 0.278, 7.868], [4.911, 10.268, 1.715], [10.448, 9.545, 0.584], [8.643, 6.616, 1.73], [7.444, 3.259, 9.8], [7.558, 7.852, 4.003], [5.572, 0.261, 7.531], [9.124, 2.22, 5.368], [8.924, 7.759, 6.423], [3.428, 1.33, 3.484], [9.167, 2.712, 8.013]], "Ti": [[10.081, 6.047, 0.09], [6.569, 10.22, 0.674], [6.605, 9.484, 8.184], [4.341, 8.204, 2.0], [10.474, 1.391, 4.388], [8.689, 6.905, 8.307], [1.012, 7.435, 7.925], [9.914, 9.446, 6.784], [5.731, 4.79, 5.309], [2.496, 5.224, 6.014], [1.951, 1.558, 9.981], [0.988, 4.506, 8.772], [1.613, 8.65, 0.678], [8.832, 1.195, 6.804], [10.163, 10.398, 9.642]]}}, "structure_relaxed_by_dft": {"cubic_cell_side_angstrom": 10.809, "positions_angstrom": {"Ge": [[9.646, 9.92, 2.087], [8.91, 7.192, 3.396], [5.125, 2.268, 0.22], [7.103, 6.782, 0.663], [3.452, 0.399, 2.053], [2.719, 6.153, 3.031], [1.449, 4.107, 1.073], [2.743, 1.942, 5.022], [4.775, 9.623, 5.144], [7.39, 3.643, 8.065], [9.791, 4.279, 3.053], [5.64, 1.546, 6.053], [3.859, 10.694, 7.706], [9.136, 2.69, 9.849], [6.731, 4.149, 2.062], [7.237, 7.484, 5.913], [3.556, 7.788, 9.255], [4.424, 4.735, 8.841]], "O": [[1.132, 0.039, 9.841], [9.674, 10.662, 5.44], [3.544, 8.32, 0.253], [6.388, 5.212, 0.68], [0.049, 3.082, 3.634], [1.245, 1.112, 5.245], [2.639, 4.573, 2.252], [5.614, 2.997, 5.047], [9.55, 5.698, 4.07], [4.424, 6.56, 2.705], [7.082, 2.149, 7.009], [7.071, 7.634, 7.92], [4.058, 8.998, 3.719], [10.557, 6.282, 9.062], [5.713, 2.779, 1.787], [6.135, 0.937, 10.583], [0.905, 5.599, 7.117], [4.261, 5.666, 5.643], [7.144, 9.491, 9.83], [3.375, 9.85, 6.231], [10.241, 0.55, 2.792], [10.108, 4.111, 10.158], [7.945, 10.135, 1.707], [7.037, 5.76, 5.898], [7.932, 10.238, 7.218], [2.832, 7.204, 7.656], [2.231, 7.642, 2.183], [9.913, 8.708, 8.645], [10.772, 4.942, 1.684], [0.288, 7.233, 0.629], [3.555, 1.504, 0.661], [4.332, 3.5, 10.093], [2.457, 3.644, 5.219], [9.339, 1.051, 10.37], [8.333, 5.168, 7.954], [4.503, 9.205, 8.679], [6.087, 8.114, 1.096], [1.13, 2.723, 8.809], [1.225, 2.448, 0.726], [8.309, 6.807, 10.164], [1.914, 6.219, 4.552], [1.759, 8.229, 9.549], [1.748, 5.036, 10.384], [4.607, 6.352, 9.53], [0.714, 8.612, 6.568], [5.831, 8.582, 6.123], [2.918, 4.527, 7.972], [5.727, 4.254, 7.753], [3.336, 0.972, 8.914], [8.416, 3.62, 2.155], [9.997, 8.538, 3.144], [2.122, 10.156, 1.67], [3.836, 1.599, 6.388], [6.401, 5.089, 3.45], [5.78, 0.245, 4.842], [10.213, 0.287, 7.842], [4.926, 10.245, 1.717], [10.478, 9.564, 0.579], [8.558, 6.605, 1.724], [7.416, 3.228, 9.826], [7.484, 7.834, 4.156], [5.58, 0.258, 7.5], [9.158, 2.241, 5.396], [8.993, 7.682, 6.423], [3.421, 1.377, 3.49], [9.138, 2.689, 8.052]], "Ti": [[10.016, 6.033, 0.132], [6.529, 10.155, 0.611], [6.557, 9.444, 8.112], [4.294, 8.233, 2.034], [10.469, 1.382, 4.388], [8.775, 6.837, 8.289], [1.035, 7.432, 7.885], [9.912, 9.414, 6.757], [5.745, 4.795, 5.131], [2.529, 5.247, 6.027], [1.983, 1.593, 9.994], [1.003, 4.52, 8.773], [1.605, 8.619, 0.687], [8.845, 1.181, 6.806], [10.218, 10.387, 9.617]]}}, "run_times": ["melt and quench on the learned potential PET-MAD-S 1.6 (with VASP's single points, to correct its pressure), 6 runs (99 to 102 atoms): 5,640 to 11,117 s each on 4 vCPUs (AMD EPYC, Intel Xeon).", "r²SCAN+rVV10 relaxation in VASP, 6 runs (99 to 102 atoms): 729 to 2,348 s each on 16 vCPUs (AMD EPYC, Intel Xeon).", "r²SCAN response to a field in VASP, 4 runs (99 to 102 atoms): 1,176 to 3,836 s each on 16 vCPUs (AMD EPYC, Intel Xeon).", "r²SCAN+rVV10 force constants in VASP, 4 runs (99 to 102 atoms): 1,493 to 1,600 s each on 16 vCPUs (AMD EPYC, Intel Xeon).", "r²SCAN+rVV10 elastic constants in VASP, 6 runs (99 to 102 atoms): 2,243 to 5,336 s each on 16 vCPUs (AMD EPYC, Intel Xeon).", "HSE06 levels in VASP, 4 runs (99 to 102 atoms): 237 to 423 s each on 16 vCPUs (AMD EPYC, Intel Xeon).", "r²SCAN optical spectrum in VASP, 4 runs (99 to 102 atoms): 670 to 1,785 s each on 16 vCPUs (AMD EPYC, Intel Xeon)."]}